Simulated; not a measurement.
{"formula": "RaCe2VO5", "space_group": "Immm", "property": "relaxed structure and formation energy", "method": {"name": "r²SCAN+U (U = 1 eV on Ce and 1 eV on V)", "program": "dft", "known_error": "On oxides and halides of Ce and uranium in our tests, it missed measured formation enthalpies by 0.04 eV per atom on average."}, "notes": ["DFT took every step of the relaxation. No distortion of lower symmetry was looked for, except any that an order of spins or orbitals brings, so the crystal may be unstable against one.", "The values with spin–orbit coupling rest on a further run, with no atom moved and the spins started along c. All the others leave it out.", "The hull is built from a list of measured and predicted phases of these elements, in the same method. Most of those were relaxed by a learned potential and then loosely by DFT, which in a few left the potential's cell as it was.", "The energies of the metals with a U, and of O₂, F₂ and Cl₂, each have a shift that is fitted to measured formation enthalpies.", "A label such as O1 counts that element's sites, in the structure's order.", "The formation energy is relative to bcc Ra, Ce's fitted energy, V's fitted energy and O₂'s fitted energy.", "Our list of phases has no other structure of this formula, so none was compared.", "Nearly all the compounds of Ra from which the hull is built are copies of like elements' compounds, so a missing competing phase is likelier than usual.", "Radium has no stable isotope, so this crystal is radioactive.", "The electrons with a U may settle in several states, and this is the lowest that a search found in this cell. The moment on Ce is the spin alone, without the orbital moment, which opposes the spin and is usually larger.", "Its gap is called direct or indirect in the zone of the magnetic cell, which is twice as large as the crystal's primitive cell and folds its bands.", "The formation energy isn't corrected for spin–orbit coupling.", "In our tests on oxides, the gap in r²SCAN with a U missed measured ones by 0.5 eV on average, and was about as often too wide as too narrow.", "r²SCAN+U can choose the wrong magnetic order, or give one to a crystal that really has none."], "caution": "Some of these results are doubtful; see the notes after them.", "structure": {"cell": {"a": 3.994, "b": 6.021, "c": 11.66}, "sites": [["Ra", "2a", 0, 0, 0], ["Ce", "4j", 0.5, 0, 0.2955], ["V", "2c", 0.5, 0.5, 0], ["O", "2d", 0.5, 0, 0.5], ["O", "8l", 0, 0.2353, 0.356]], "relaxed_in": "r²SCAN+U (U = 1 eV on Ce and 1 eV on V)", "before_relaxation": {"source": "a guess, made by putting other elements into another crystal's structure, with its cell estimated from like compounds, by learned potentials and a fit to DFT's volumes", "space_group": "Immm", "cell": {"a": 3.94, "b": 6.032, "c": 11.664}, "sites": [["Ra", "2a", 0, 0, 0], ["Ce", "4j", 0.5, 0, 0.2917], ["V", "2c", 0.5, 0.5, 0], ["O", "2d", 0.5, 0, 0.5], ["O", "8l", 0, 0.2364, 0.3615]]}}, "values": {"formation_energy_eV_per_atom": -3.211, "energy_above_hull_meV_per_atom": 9, "band_gap_eV": 0.47, "gap_is_direct": false, "least_direct_gap_eV": 0.53, "density_g_per_cm3": 7.55, "volume_Å3_per_atom": 15.58, "magnetic_order": "antiferromagnetic", "kind_of_order_is_decided_in_this_method": true, "net_moment_μB_per_formula_unit": 0.0, "band_gap_with_spin_orbit_eV": 0.46, "dimensions_of_bonding": 3, "is_polar": false, "nearest_neighbours_Å": {"V–O": 2.0, "Ce–O": 2.38, "Ra–O": 3.01}, "neighbours": {"Ra": "10 O (2 at 3.01 and 8 at 3.06 Å)", "Ce": "7 O (3 at 2.38 and 4 at 2.55 Å)", "V": "6 O (2 at 2.00 and 4 at 2.20 Å) [VO₆ octahedron, uneven bonds, angles 80 to 100°]", "O1": "2 V at 2.00 Å (180° apart), 2 Ce at 2.38 Å and 2 Ra at 3.01 Å", "O2": "1 V at 2.20 Å, 3 Ce (1 at 2.38 and 2 at 2.55 Å) and 2 Ra at 3.06 Å"}, "shortest_distances_of_other_pairs_Å": {"Ce–V": 3.11, "Ra–V": 3.61, "Ce–Ce": 3.77, "Ra–Ce": 3.84, "Ra–Ra": 3.99, "V–V": 3.99}, "lowest_mixture_of_other_formulas": [{"formula": "Ce2O3", "space_group": "Ia-3", "share_of_atoms": 0.556, "formation_energy_eV_per_atom": -3.795, "structure_is_from": "the Materials Project"}, {"formula": "Ra2VO4", "space_group": "Pnma", "share_of_atoms": 0.389, "formation_energy_eV_per_atom": -2.86, "structure_is_by_analogy": true}, {"formula": "V", "share_of_atoms": 0.056}], "energy_above_that_mixture_meV_per_atom": 9}, "notes_on_the_results": {"notes": ["Through its 10 O, Ra shares faces with 2 Ra, 4 Ce and 4 V, edges with 4 Ce, and corners with 2 Ra and 8 Ce. Through its 7 O, Ce shares faces with 2 Ra and 2 V, edges with 2 Ra and 6 Ce, and corners with 4 Ra, 1 Ce and 2 V. Through its 6 O, V shares faces with 4 Ra and 4 Ce, and corners with 4 Ce and 2 V (V–O–V 180°).", "The relaxed crystal is itself among the listed phases, one built by analogy with a form of BaCe₂VO₅.", "The lowest calculated mixture of competing phases rests on the fitted energy of V, with which that metal's compounds are usually off by 0.1 eV for each of its atoms, and seldom by over 0.3. Alloys and other metal-rich compounds of V are left out in r²SCAN+U, and one of them might lower the mixture.", "Occupations of the f and d shells' natural orbitals, out of 1 for each spin, with U = 1 eV on Ce and 1 eV on V: Ce, majority 0.96, 0.03 × 2, 0.02 × 3, 0.01 and minority 0.03, 0.02 × 3, 0.01 × 3; V, majority 0.97, 0.93, 0.87, 0.19, 0.16 and minority 0.16, 0.13, 0.08, 0.07, 0.04."]}, "run_times": {"relaxation_and_ground_state": ["r²SCAN+U single point, 10 runs: from 26 s (9 atoms, 192 k-points, light settings) to 93 s (9 atoms, 192 k-points, spin-polarised, light settings) on 4 vCPUs (Intel Xeon), summing to 9.2 min.", "r²SCAN+U single point, 11 runs (spin-polarised): from 26 s (18 atoms, 96 k-points, light settings) to 2.2 min (18 atoms, 144 k-points) on 16 vCPUs, summing to 8.8 min.", "r²SCAN+U search for the lowest filling of the orbitals, 2 runs (spin-polarised, light settings): 64 s (18 atoms, 12 k-points) and 1.9 min (9 atoms, 16 k-points) on 4 vCPUs (Intel Xeon).", "r²SCAN+U relaxation, 2 runs (spin-polarised): 52 s (9 atoms, 300 k-points, 8 steps) and 3.7 min (18 atoms, 72 k-points, 7 steps) on 16 vCPUs.", "r²SCAN+U single point with band energies, 3 runs (18 atoms, spin-polarised): from 46 s (144 k-points, bands at 154 k-points) to 84 s (144 k-points, bands at 35 k-points) on 16 vCPUs, summing to 3.0 min.", "r²SCAN+U+SOC single point with band energies (18 atoms, 48 k-points, bands at 10 k-points): 5.0 min on 16 vCPUs (Intel Xeon).", "Together these used 6.5 vCPU-hours."]}}